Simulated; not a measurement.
{"formula": "Au(SeO3)Cl", "space_group": "P-1", "property": "point defect", "of": {"defect": "Cl on O's site", "site": ["O", "2i", 0.3447, 0.6468, 0.0502]}, "method": {"name": "r²SCAN+rVV10 supercell at one k-point, searched from several starting structures in PBEsol, relaxed in VASP, given its energies by single points in our DFT code, corrected for its size, and set against HSE06's band edges", "program": "VASP 6.6.1 for the supercells' structures, with our DFT code for their energies, our DFT code for the band edges and the permittivity, and pydefect 0.10.1 for the correction", "known_error": "This sort of defect wasn't checked systematically, but donors' levels deeper than 0.1 eV were 0.4 eV from measured ones on average, and anion vacancies' 0.6 eV; formation energies were 0.5 eV off for Schottky and Frenkel pairs, nearly all in halides, and a like calculation of neutral oxygen vacancies was 0.8 eV off. All those tests but the oxygen vacancies' had VASP's energies for the supercells, and not our DFT code's. The cells weren't relaxed again in our DFT code, which would usually change the energies only slightly."}, "notes": ["The remaining notes are on the crystal's structure and ground state.", "In our tests on compounds of Rh, Ir, Pd, Pt or Au with oxygen or a halogen, the gap in r²SCAN+rVV10 was typically 30 to 50% narrower than HSE06's, which may itself be too wide."], "caution": "Some of these results are doubtful; see the notes after them.", "structure": {"cell": {"a": 4.171, "b": 9.725, "c": 10.543, "alpha": 80.25, "beta": 87.65, "gamma": 86.92}, "sites": [["Au", "1a", 0, 0, 0], ["Au", "1b", 0, 0, 0.5], ["Au", "2i", 0.003, 0.5801, 0.1864], ["Se", "2i", 0.2212, 0.7134, 0.8982], ["Se", "2i", 0.3072, 0.1337, 0.7263], ["Cl", "2i", 0.2719, 0.1992, 0.432], ["Cl", "2i", 0.357, 0.497, 0.654], ["O", "2i", 0.0288, 0.7628, 0.2457], ["O", "2i", 0.0864, 0.0043, 0.6831], ["O", "2i", 0.0695, 0.3982, 0.1261], ["O", "2i", 0.0886, 0.1706, 0.0699], ["O", "2i", 0.3447, 0.6468, 0.0502], ["O", "2i", 0.3766, 0.0459, 0.8788]], "relaxed_in": "r²SCAN+rVV10", "starting_structure": "a measured one from the Crystallography Open Database"}, "values": {"host_band_gap_eV": 2.75, "stable_charges": [1, 0], "further_charges_may_be_stable": true, "transition_levels": [{"charges": "+1/0", "above_valence_band_eV": null, "below_conduction_band_eV": null}], "formation_energy_with_fermi_level_at_valence_band_top_eV": {"+1": -0.57, "0": null, "-1": 4.75}, "formation_energy_with_fermi_level_in_mid_gap_eV": 0.81, "growth_for_these_energies": {"chemical_potentials_from_elements_at_0_K_eV": {"Cl": -0.63, "O": -0.52}, "in_equilibrium_with": ["elemental Au", "solid AuCl₂ from the Materials Project", "solid SeO₂ from the Materials Project"]}, "opposite_growth": {"chemical_potentials_from_elements_at_0_K_eV": {"Cl": -0.71, "O": -0.44}, "in_equilibrium_with": ["elemental Au", "solid Au₂(Se₂O₅)(SeO₃)₂ from the Materials Project", "solid SeO₂ from the Materials Project"], "adds_to_formation_energy_eV": 0.15}, "unpaired_electrons": {"+1": 0, "0": 1}}, "ground_state": {"method": "r²SCAN+rVV10", "program": "our DFT code", "energy_above_hull_meV_per_atom": 0, "magnetic_order": "none"}, "notes_on_the_results": {"notes": ["Charges from +1 to −1 were calculated, in a supercell of 72 atoms whose images lie 10.8 Å apart. There, at one mean-value k-point, away from Γ, VASP relaxed 14 defect structures with PBEsol, and then, with r²SCAN+rVV10, the best at each charge that the defect held. A relaxation stops, often at its first step in the second functional, once it is predicted to gain under 4 meV more in the first or 8 meV in the second, and that gain is counted. One that runs out of steps may have up to 50 meV left. The size correction (after Kumagai and Oba) uses a static permittivity of 4.0 to 8.3 by axis. Of three sites it is on the one that is lowest at a charge of +1, by 0.21 and 0.41 eV in PBEsol. Its other charges were started only there, and on another site its levels may differ. Of the six sites that O has, only three were calculated.", "Aligned by the mean electrostatic potential, HSE06's valence-band top lies 0.65 eV below r²SCAN+rVV10's, and its conduction-band bottom 0.46 eV above r²SCAN+rVV10's, whose gap is 1.65 eV with the supercell's settings. These values leave out spin–orbit coupling, which hardly changes the ground state's gap. Unless it is said below, a deep level stays put while those edges move, so its depth changes by that edge's shift.", "The formation energies and levels are from single points in our DFT code with r²SCAN+rVV10, at the same k-point, on the structures that VASP relaxed: the perfect cell's and the defect's at charges of +1, 0 and −1. The elements' energies are our DFT code's too, as the chemical potentials are. The structures, the spins, the orbitals that decide which states count and the relaxation that follows a capture are VASP's. So are r²SCAN's own gap and band edges above.", "It isn't clear whether one of its orbitals shifts with a band edge from r²SCAN to HSE06, which leaves its donor level (between 0.35 and 0.81 eV below the conduction-band bottom) unsettled.", "At a charge of +1, it has 1 Au at 2.34 Å and 1 Se at 2.45 Å, where O had 1 Se at 1.71 Å and 1 Au at 2.03 Å, and lies 0.3 Å off the site, and one Se atom has moved 0.8 Å away from the defect's site. At a charge of 0, with one unpaired electron and 49% of the atoms' spin on one Se and one Au, it has 1 Au at 2.29 Å and 1 Se at 2.73 Å, where O had 1 Se at 1.71 Å and 1 Au at 2.03 Å, and lies 0.3 Å off the site, and one Se atom has moved 0.9 Å away from the defect's site.", "By these energies the crystal can't form from Cl₂ and O₂ at 1000 K and 1 bar (−1.20 eV for Cl and −1.10 eV for O), so the growth that needs the least of those gases is taken, whether or not it is the best.", "At a charge of 0 the defect can capture a hole from the valence-band top, which frees 1.95 eV. Its luminescence isn't settled, since its level (+1/0) turns on whether one of its orbitals moves with a band edge, which is in doubt, so these numbers are only for information. The atoms then move, by 4.1 amu^½ Å in mass-weighted distance, and give 0.41 eV to phonons, so the emission peaks at 1.54 eV. Of that relaxation, 0.08 eV is the correction for the cell's size, mostly for the ions' polarisation beyond it. The motion and its forces are only those within the cell. By the forces that set off that motion, the phonons' mean energy is 40 meV, and so the Huang–Rhys factor is 10. That makes the band 0.30 eV wide at half its height in the cold, and 0.38 eV at 300 K. The two states' parabolas cross 1.4 eV up, which is the classical barrier to capture without light. Any error in HSE06's gap passes into these energies.", "At a charge of −1 the extra electrons spread widely from each of the search's usual starting structures that settled in PBEsol, whose conduction band lies too low. So four distorted starting structures were relaxed again at a k-point where that band lies 0.21 eV higher. The lowest structure that kept those electrons localised gave no such state back at the usual k-point, with its atoms held. A DX centre isn't ruled out.", "These numbers aren't settled, and are only for information. With the Fermi level at the valence-band top, the formation energy came out at 1.38 eV at a charge of 0. Counted from the valence-band top, the runs put the level (+1/0) at 1.95 eV.", "With the Fermi level less than 0.57 eV above the valence-band top its energy is below zero, so it would form until it had pushed the Fermi level back. The supercell's shape and volume were held, and the strain around this Cl reaches its images, so the formation energies may be too high or too low.", "At a charge of −1, where it isn't stable, the last carriers may be the band's own, which only so small a cell holds near the defect. Only the nearest neighbours are listed, so longer bonds may be left out. HSE06 often makes so wide a gap too narrow, by a few tenths of an eV or, in the widest, by over 2 eV, so levels may lie further from one edge or both than is given, and one just inside the true gap may be missed. The edges' error also passes into the formation energies of charged states, and of those with a shallow or localised carrier."]}, "run_times": {"this_property": ["Our DFT code, r²SCAN single point (24 atoms, 24 k-points): 25 s on 4 vCPUs (AMD EPYC).", "Our DFT code, r²SCAN single point (24 atoms, 96 k-points): 20 s on 16 vCPUs (AMD EPYC).", "Our DFT code, r²SCAN single point with band energies, 3 runs (24 atoms, 24 k-points): from 13 s (bands at 30 k-points) to 21 s (bands at 109 k-points) on 16 vCPUs (AMD EPYC), summing to 54 s.", "Our DFT code, HSE06 single point with band energies (24 atoms, 24 k-points, bands at 1 k-point): 4.6 min on 16 vCPUs (Intel Xeon).", "Our DFT code, r²SCAN single point with band energies (24 atoms, 56 k-points, bands at 4 k-points): 14 s on 16 vCPUs (Intel Xeon).", "Our DFT code, r²SCAN DFPT Γ-point phonons, permittivity and Born charges with their ground state (24 atoms, 40 k-points, further k-points of its own for the field's response): 4.0 min on 16 vCPUs (Intel Xeon).", "pydefect, finite-size charge corrections, 16 runs: 2 to 3 s each on 4 vCPUs, summing to 38 s.", "Our DFT code, r²SCAN+rVV10 single point, 4 runs (72 atoms, 1 k-point): from 60 s to 2.2 min (spin-polarised) on 4 vCPUs (Intel Xeon), summing to 5.8 min.", "Our DFT code, r²SCAN+rVV10 single point with band energies (24 atoms, 56 k-points, bands at 4 k-points): 98 s on 4 vCPUs (Intel Xeon).", "Its runs, timed or not, include those on the perfect crystal, and any on an element, but not those behind its hull of competing phases."]}}